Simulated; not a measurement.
{"formula": "HfTcRhSn", "space_group": "F-43m", "property": "Bader charges", "method": {"name": "r²SCAN, with Bader's analysis of the density", "program": "our DFT code", "known_error": "In our tests on over 100 crystals, our DFT code's and VASP's mean charges of an element differed by 0.01 e in the median, and by about 0.3 e at most, in perchlorates, where our DFT code's match a calculation with all the electrons."}, "notes": ["A Bader charge is not an oxidation state: in a salt it's usually smaller, and in an alloy it also counts how the atoms share the space.", "Our own script averages the atoms' charges, and gives any maximum of the density on a bond between two like atoms of a non-metal or metalloid to those atoms.", "Electrons between the atoms, as in an electride, count as an atom's unless the density has a maximum there.", "The values leave out spin–orbit coupling."], "caution": "The crystal's structure or ground state is in some doubt; see the notes after the results.", "structure": {"cell": {"a": 6.443}, "sites": [["Hf", "4a", 0, 0, 0], ["Tc", "4c", 0.25, 0.25, 0.25], ["Rh", "4d", 0.75, 0.75, 0.75], ["Sn", "4b", 0.5, 0.5, 0.5]], "relaxed_in": "r²SCAN", "starting_structure": "a calculated one from the Alexandria database"}, "values": {"mean_charges_e": {"Hf": 1.59, "Tc": -0.79, "Rh": -1.11, "Sn": 0.31}, "mean_basin_volumes_Å3": {"Hf": 12.7, "Tc": 18.6, "Rh": 18.8, "Sn": 16.7}}, "ground_state": {"method": "r²SCAN", "program": "our DFT code", "energy_above_hull_meV_per_atom": 0, "magnetic_order": "none"}, "notes_on_the_results": {"notes": ["The remaining notes are on the crystal's structure and ground state.", "The ground state's bands, in r²SCAN, touch or overlap only slightly, and that functional can close a real gap."]}, "run_times": {"this_property": ["Our DFT code, r²SCAN single point with Bader charges (4 atoms, 15×15×15 k-mesh): 21 s on 4 vCPUs (Intel Xeon)."]}}